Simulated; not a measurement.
{"formula": "Ti4C2O", "space_group": "C2/m", "property": "plasma frequency and Fermi velocity", "method": {"name": "r²SCAN", "program": "The DFT code and BoltzTraP2 26.3.1", "known_error": "In our tests on 28 metals, its plasma frequencies missed the measured ones by 13% in the median and were mostly too high, most of all in the magnets Fe and FeSn, at 1.7 and 2.6 times the measured."}, "notes": ["BoltzTraP2 interpolated the bands from 796 irreducible k-points. The sums over the Fermi surface are at 300 K, without spin–orbit coupling. The plasma frequency is Drude's, unscreened. All electrons are taken to have one mean free path λ, which isn't calculated. Correlations that make electrons heavier are left out."], "values": {"plasma_frequency_eV": 3.03, "rms_fermi_velocity_1e5_m_per_s": 3.03, "resistivity_times_mean_free_path_1e-16_ohm_m2": 18.1, "lowest_plasma_frequency_eV": 2.35, "highest_plasma_frequency_eV": 3.46, "resistivity_times_mean_free_path_along_best_axis_1e-16_ohm_m2": 13.5, "resistivity_times_mean_free_path_along_worst_axis_1e-16_ohm_m2": 29.2}, "structure": {"cell": {"a": 11.263, "b": 3.018, "c": 5.233, "beta": 116.96}, "sites": [["Ti", "4i", 0.1309, 0, 0.8105], ["Ti", "4i", 0.3651, 0, 0.7045], ["C", "4i", 0.2615, 0, 0.2608], ["O", "2a", 0, 0, 0]], "relaxed_in": "r²SCAN", "starting_structure": "a calculated one from the Alexandria database"}, "ground_state": {"method": "r²SCAN", "program": "dft", "energy_above_hull_meV_per_atom": 87, "magnetic_order": "none"}, "notes_on_the_results": {"notes": ["The plasma frequency is 3.46 eV at 7° from c, 3.18 along b and 2.35 at 7° from the normal to the bc plane, with a root mean square of 3.03. On their own k-mesh, these sums have 0.44 states per eV and atom at the Fermi level.", "The resistivity times λ is 13.5 × 10⁻¹⁶ Ω m² at 7° from c, 17.5 along b and 29.2 at 7° from the normal to the bc plane, with a harmonic mean of 18.1."]}, "run_times": {"this_property": ["r²SCAN single point with band energies, 3 runs (7 atoms, 648 k-points): from 10 s (bands at 282 k-points) to 11 s (bands at 320 k-points) on 16 vCPUs (AMD EPYC), summing to 31 s.", "BoltzTraP2, band interpolation and Boltzmann transport, 2 runs (7 atoms, 4 bands): 3 s (282 irreducible k-points) and 5 s (796 irreducible k-points) on 4 vCPUs (AMD EPYC).", "Together these used 8.8 vCPU-minutes."]}}